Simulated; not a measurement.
{"property": "migration barrier of a dopant or an impurity", "host": "Al", "host_structure": "fcc", "guest": "Ag", "defect": "Ag on a site of Al, paired with a vacancy of Al", "definition": "The highest point of the lowest path that was found on which the guest can travel without end in at least one direction, counted from the defect's lowest form (a form is a relaxed local minimum). As for diffusion in equilibrium, the path needn't pass through that form, though a guest that starts there has to get out of it first. Only paths on which the vacancy stays within 4.0 Å of the guest's site count, so the path has any way that the vacancy needs round the guest as well as their exchange. It leaves out the energy to form the vacancy.", "method": "Plane-wave PAW DFT in our DFT code, on the host's r²SCAN lattice, with the supercell fixed and all atoms free. Forms were relaxed from many starts and joined by climbing-image elastic bands, in r²SCAN at 420 eV, in 108 sites with 3×3×3 k-points. In all it took 7 relaxations and 9 bands in r²SCAN. r²SCAN's barrier is from single points on the deciding structures, at 520 eV with 6×6×6 k-points. It has no spin polarisation. There is no zero-point, thermal, spin–orbit or added dispersion term.", "known_errors": "r²SCAN missed 10 measured activation energies of solutes in Cu and Al by 0.23 eV on average (at worst 0.56 too low). No other host was checked. The search can miss a lower form or path. A second one, with other random starts and twice the effort, moved 3 of 97 barriers by over 0.1 eV. VASP, on the same structures, came within 0.02 eV of 18 r²SCAN barriers of closed-shell defects in hosts with a gap, on average, and 0.11 at worst.", "migration_barrier_eV": {"r2SCAN": 0.77}, "r2SCAN_barrier_is_for_travel": "in all three dimensions", "highest_hop_in_which_the_guest_moves": {"top_over_the_lowest_form_eV": {"r2SCAN": 0.56}, "top_over_its_own_lower_end_in_r2SCAN_as_relaxed_eV": 0.56}, "diffusion_by_thermal_vacancies": {"about": "The activation energy is the formation energy, less the binding (positive if they attract), plus the migration barrier, all in r²SCAN.", "r2SCAN_vacancy_formation_eV": 0.79, "r2SCAN_binding_of_the_lowest_pair_eV": 0.13, "r2SCAN_activation_energy_eV": 1.42}, "directions": {"about": "These are r²SCAN's as relaxed, and those by extent count from form A. Directions and planes are in the conventional cell, and stand for their equivalents, which together may span more dimensions than one path does. All but the lowest had a lighter search, and so are upper bounds.", "r2SCAN_barriers_by_extent_of_travel_eV": {"in all three dimensions": 0.78}}, "path": {"about": "Structures and energies here are r²SCAN's as relaxed, before the final single points, and energies count from form A. A letter stands for all of a form's copies by symmetry, and a hop may be taken either way. Up to five of the lowest forms are listed, with those on the path. Other atoms than those named may lie well off their sites.", "forms": {"A": {"r2SCAN_energy_eV": 0.0, "is": "Ag on a site of Al, with a site of Al empty 2.8 Å from its own. Nearest to the guest are 11 Al at 2.78 to 2.90 Å."}, "B": {"r2SCAN_energy_eV": 0.15, "is": "Ag on a site of Al, with a site of Al empty 4.0 Å from its own. Nearest to the guest are 12 Al at 2.82 to 2.86 Å."}}, "hops": [{"hop": 1, "between": ["A", "A"], "largest_moves": "Al by 2.8 Å", "r2SCAN_energies_along_it_eV": [0.0, 0.16, 0.62, 0.78, 0.74, 0.4, 0.16, 0.0], "is_the_highest": true}, {"hop": 2, "between": ["A", "A"], "largest_moves": "Ag by 2.7 Å", "r2SCAN_energies_along_it_eV": [0.0, 0.12, 0.36, 0.56, 0.54, 0.36, 0.12, 0.0]}], "a_sequence_of_hops_that_repeats": [1, 2], "at_the_highest_saddle": "Nearest to the guest are 11 Al at 2.57 to 2.95 Å."}, "r2SCAN_as_relaxed_by_sites_in_the_supercell_eV": {"108": 0.78}, "structures": {"about": "The cells are the host's r²SCAN ones. The atoms are those within 4.5 Å of the guest, in Å from it, as r²SCAN relaxed them. The saddle needn't lie beside the lowest form.", "space_group": "Fm-3m (225)", "conventional_cell_ang": [[3.992, 0.0, 0.0], [0.0, 3.992, 0.0], [0.0, 0.0, 3.992]], "supercell_ang": [[0.0, 0.0, 11.975], [11.975, 0.0, 0.0], [0.0, 11.975, 0.0]], "lowest_form": ["Ag 0.00 0.00 0.00", "Al 1.96 -0.02 1.97", "Al -0.02 1.96 1.97", "Al 1.96 -0.02 -1.97", "Al -0.02 1.96 -1.97", "Al 1.96 -2.04 0.00", "Al -2.05 1.96 0.00", "Al -0.05 -2.05 2.00", "Al -2.05 -0.05 2.00", "Al -0.05 -2.05 -2.00", "Al -2.05 -0.05 -2.00", "Al -2.05 -2.05 0.00", "Al 3.94 -0.02 0.00", "Al -0.03 3.94 0.00", "Al -0.05 -0.04 4.00", "Al -0.05 -0.04 -4.00", "Al -0.05 -4.04 0.00", "Al -4.04 -0.05 0.00"], "highest_saddle": ["Ag 0.00 0.00 0.00", "Al 2.10 1.04 1.04", "Al -1.92 -1.99 0.04", "Al -1.92 0.04 -1.99", "Al 0.11 -1.97 -1.97", "Al -1.93 0.03 2.05", "Al -1.93 2.05 0.03", "Al 0.12 -1.93 2.05", "Al 0.12 2.05 -1.93", "Al 2.12 -1.90 0.08", "Al 2.12 0.08 -1.90", "Al -0.03 2.09 2.09", "Al -3.90 0.03 0.03", "Al 0.12 -3.95 0.04", "Al 0.12 0.04 -3.95", "Al 0.11 0.04 4.02", "Al 0.11 4.02 0.04", "Al 4.24 0.01 0.01"]}, "warnings_in_any_run_including_those_set_aside": {"cutoff_below_recommended": "The cutoff of 420 eV is below the recommended 500 eV."}, "run_times": ["a stretch of the search, which is many r²SCAN relaxations and elastic bands, in our DFT code (107 atoms): 4,182 s on 16 vCPUs (AMD EPYC).", "r²SCAN single point, at the higher cutoff and on the finer mesh, in our DFT code, 5 runs (107 atoms): 338 to 435 s each on 16 vCPUs (AMD EPYC).", "r²SCAN relaxation and single point of a cell without the pair, in our DFT code, 3 runs (107 to 108 atoms): 501 to 530 s each on 16 vCPUs (AMD EPYC)."]}